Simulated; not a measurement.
{"formula": "Cs3Nd2SmS6", "space_group": "C2/m", "property": "band gap", "method": {"name": "HSE06, without phonons or spin–orbit coupling", "program": "our DFT code", "known_error": "In our tests on six semiconductors with 4f electrons in the core, HSE06's gap was narrower than the measured one, mostly an edge of absorption, by 0.35 eV on average and by up to 0.6."}, "notes": ["HSE06's band edges were sought on its k-mesh, at points where the ground state's bands lie at or near their edges, and where its own levels pointed to a narrower gap. So a place that symmetry doesn't fix is usually taken from those bands, and is only rough.", "Real 4f levels can lie within the gap, and absorb light below it.", "Coordinates of k are in the reciprocal axes of the conventional cell.", "The remaining notes are on the crystal's structure and ground state.", "Nd and Sm are calculated as trivalent, with their 4f electrons held in the core, so those moments and levels are left out. Their PAW files are pslibrary's, regenerated with an added f projector that was set by agreement with VASP.", "Sm's empty 4f level may really lie below the conduction band, and narrow the gap."], "values": {"band_gap_eV": 2.99, "gap_type": "indirect", "valence_top_at": "Γ", "conduction_bottom_at": "zone-boundary point k = (0, 1, 0)", "least_direct_gap_eV": 3.27, "least_direct_gap_at": "near k = (0.5, 0.39, −0.5)"}, "structure": {"cell": {"a": 7.251, "b": 12.559, "c": 8.409, "beta": 106.71}, "sites": [["Cs", "2a", 0, 0, 0], ["Cs", "4g", 0, 0.3327, 0], ["Nd", "4h", 0, 0.1667, 0.5], ["Sm", "2d", 0, 0.5, 0.5], ["S", "4i", 0.2329, 0, 0.688], ["S", "8j", 0.2276, 0.3351, 0.6879]], "relaxed_in": "r²SCAN+rVV10", "starting_structure": "a calculated one from the Alexandria database"}, "ground_state": {"method": "r²SCAN+rVV10", "program": "our DFT code", "energy_above_hull_meV_per_atom": 2, "band_gap_eV": 2.4, "magnetic_order_without_4f_moments": "none"}, "run_times": {"this_property": ["Our DFT code, HSE06 single point with band energies (12 atoms, 30 k-points, bands at 7 k-points): 4.1 min on 16 vCPUs (Intel Xeon)."]}}